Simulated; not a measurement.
{"formula": "VO", "space_group": "Pmmn", "property": "infrared spectrum", "method": {"name": "r²SCAN+U (U = 1 eV on V), from the harmonic vibrations at Γ and the Born charges, with those charges from Berry phases, and with the electronic permittivity in HSE06", "program": "dft", "known_error": "In our tests of r²SCAN on 200 measured infrared and Raman lines of 41 crystals, half of the frequencies were within 1.6% and nine in ten within 7%, soft ones worst, but no intensity was compared with a measurement; none of those tests was on a magnet."}, "notes": ["In our tests HSE06's electronic permittivity was 5% below the measured one in MnO, and 7 to 25% below PBEsol+U's in four oxides.", "By symmetry, the optical modes are 2Ag + 2B2g + 2B3g, seen in Raman spectra alone; and B1u + B2u + B3u, seen in infrared spectra alone.", "Only a few kinds of bond are examined in naming a mode's motion, so it may also stretch others.", "The lines are at their harmonic, transverse frequencies. Stability away from Γ wasn't calculated. Intensities are areas, averaged over directions and for a mole of the formula as it's written. A relative one has the largest as 100, and is null where symmetry forbids the line. Brackets give the direction of the field that is absorbed. Only the main shares of the kinetic energy are given.", "The remaining notes are on the crystal's structure and ground state.", "A non-collinear magnetic order, of which none was calculated, may be lower.", "In our tests on oxides, the gap in r²SCAN with a U missed measured ones by 0.5 eV on average, and was about as often too wide as too narrow.", "r²SCAN+U can choose the wrong magnetic order, or give one to a crystal that really has none."], "caution": "Some of these results are doubtful; see the notes after them.", "values": {"infrared_active_lines": 3, "strongest_line_cm-1": 462, "its_intensity_km_per_mol": 394, "total_intensity_km_per_mol": 1095, "highest_polar_longitudinal_frequency_cm-1": 636, "lines": [{"frequency_cm-1": 197, "symmetry": "B2g", "relative_intensity": null, "raman_active": true, "kinetic_energy": "V 82%, O 18%"}, {"frequency_cm-1": 211, "symmetry": "Ag", "relative_intensity": null, "raman_active": true, "kinetic_energy": "V 86%"}, {"frequency_cm-1": 272, "symmetry": "B3g", "relative_intensity": null, "raman_active": true, "kinetic_energy": "V 89%"}, {"frequency_cm-1": 411, "symmetry": "B1u (∥ c)", "relative_intensity": 92, "raman_active": false, "kinetic_energy": "O 76%, V 24%", "motion": "stretches V–O"}, {"frequency_cm-1": 412, "symmetry": "Ag", "relative_intensity": null, "raman_active": true, "kinetic_energy": "O 86%", "motion": "stretches V–O"}, {"frequency_cm-1": 449, "symmetry": "B2u (∥ b)", "relative_intensity": 87, "raman_active": false, "kinetic_energy": "O 76%, V 24%", "motion": "stretches V–O"}, {"frequency_cm-1": 453, "symmetry": "B3g", "relative_intensity": null, "raman_active": true, "kinetic_energy": "O 89%", "motion": "stretches V–O"}, {"frequency_cm-1": 462, "symmetry": "B3u (∥ a)", "relative_intensity": 100, "raman_active": false, "kinetic_energy": "O 76%, V 24%", "motion": "stretches V–O"}, {"frequency_cm-1": 472, "symmetry": "B2g", "relative_intensity": null, "raman_active": true, "kinetic_energy": "O 82%, V 18%", "motion": "stretches V–O"}]}, "structure": {"origin_choice": 2, "cell": {"a": 3.149, "b": 4.299, "c": 2.958}, "sites": [["V", "2a", 0.25, 0.25, 0.2146], ["O", "2b", 0.25, 0.75, 0.2818]], "relaxed_in": "r²SCAN+U (U = 1 eV on V)", "starting_structure": "a calculated one from the Materials Project"}, "ground_state": {"method": "r²SCAN+U", "program": "dft", "energy_above_hull_meV_per_atom": 0, "magnetic_order": "antiferromagnetic"}, "notes_on_the_results": {"notes": ["The second strongest line, at 411 cm⁻¹, is 92% as strong as the strongest, so a small error could make them change places.", "The Born charges, as means over directions and each element's atoms, are 2.13 for V and −2.13 for O.", "The remaining notes are on the crystal's structure and ground state.", "The crystal's relaxation began in space group C2/m with 4 atoms in the primitive cell, and ended within 0.03 Å of the higher symmetry of space group Pmmn.", "The lowest calculated mixture of competing phases rests on the fitted energy of V, with which that metal's compounds are usually off by 0.1 eV for each of its atoms, and seldom by over 0.3. Alloys and other metal-rich compounds of V are left out in r²SCAN+U, and one of them might lower the mixture."]}, "run_times": {"this_property": ["r²SCAN+U finite-difference Γ-point phonons with their ground state (8 atoms, 200 k-points, spin-polarised): 1.9 min on 16 vCPUs (AMD EPYC).", "r²SCAN+U single point with Berry-phase polarisation, 5 runs (8 atoms, 315 k-points, spin-polarised): 35 to 71 s each on 4 vCPUs (AMD EPYC), summing to 4.9 min.", "r²SCAN+U single point with Berry-phase polarisation, 2 runs (8 atoms, 315 k-points, spin-polarised): 32 to 39 s each on 16 vCPUs (AMD EPYC).", "HSE06 single point (8 atoms, 48 k-points, spin-polarised): 8 s on 16 vCPUs (AMD EPYC).", "HSE06 DFPT permittivity and Born charges with their ground state (8 atoms, 48 k-points, 192-point k-mesh for the field's response in a reduced basis, 576-point k-mesh for the sum of the electric susceptibility, 24-point k-mesh for the exact exchange in that response, spin-polarised): 14 min on 16 vCPUs (AMD EPYC).", "Together these used 4.9 vCPU-hours."]}}